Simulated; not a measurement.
{"formula": "Cs3Ag2PdBr9", "space_group": "P-3m1", "property": "band gap", "method": {"name": "HSE06, without phonons or spin–orbit coupling", "program": "dft", "known_error": "In our tests HSE06 closed several narrow gaps, of up to 0.3 eV, and an optical one of 0.75 eV. A zero can also be false where the real crystal has a lower symmetry."}, "notes": ["The calculation keeps the crystal's symmetry, so it could miss a gap that needs orbitals or charges to order, or atoms to pair."], "caution": "The crystal's structure or ground state is in some doubt; see the notes after the results.", "values": {"band_gap_eV": 0.0}, "structure": {"cell": {"a": 7.558, "c": 9.212}, "sites": [["Cs", "1a", 0, 0, 0], ["Cs", "2d", "1/3", "2/3", 0.3276], ["Ag", "2d", "1/3", "2/3", 0.8289], ["Pd", "1b", 0, 0, 0.5], ["Br", "3e", 0.5, 0, 0], ["Br", "6i", 0.1604, 0.8396, 0.6594]], "relaxed_in": "r²SCAN+rVV10", "starting_structure": "a calculated one from the Alexandria database"}, "ground_state": {"method": "r²SCAN+rVV10", "program": "dft", "energy_above_hull_meV_per_atom": 9, "band_gap_eV": 0.0, "magnetic_order": "none"}, "notes_on_the_results": {"notes": ["The remaining notes are on the crystal's structure and ground state.", "In our runs, under 1% of the halogen-rich crystals that began from a measured structure were metals without moments. So the real crystal may distort, split its valences or take moments, and have a gap, though HSE06 seldom opened one in such a metal's own structure."]}, "run_times": {"this_property": ["HSE06 single point with band energies (15 atoms, 36 k-points, bands at 7 k-points): 88 s on 16 vCPUs (Intel Xeon).", "HSE06 single point (15 atoms, 36 k-points): 29 s on 16 vCPUs (Intel Xeon).", "Together these used 31 vCPU-minutes."]}}